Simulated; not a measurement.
{"formula": "Cs2LaCeSe4", "space_group": "P-3m1", "property": "electric field gradients and quadrupole couplings", "method": {"name": "r²SCAN+rVV10", "program": "dft", "known_error": "In our tests on 74 crystals, none a known magnet or with a U, 83 quadrupole couplings lay typically 10% from the measured ones, but small ones can be far off, and in four salts with nearly degenerate d orbitals Fe's Mössbauer splittings were mostly 1.6 to 3 times too large."}, "notes": ["The gradients are for atoms at rest. Vzz is the tensor's principal value of largest size. A coupling is the size of eQVzz/h, for the isotope's tabulated quadrupole moment Q (Stone, IAEA, INDC(NDS)-0833, 2021). A site's number counts its element's sites in the structure's order.", "Spin–orbit coupling is left out, which can move the gradients at and beside Ce. In our tests it moved some heavy elements' by next to nothing, and Bi's in Bi₂Se₃ by over half.", "The gradients are those of the magnetic state, whose order, uneven filling of the orbitals or slight distortion can give a site a gradient or an asymmetry that the structure's symmetry forbids. Where it makes a site's atoms differ, the largest is given. An NQR line leaves out the hyperfine field of that order, which would split it.", "The remaining notes are on the crystal's structure and ground state.", "r²SCAN leaves the 4f electron of trivalent Ce at the Fermi level, which can make an insulator a metal. A partly filled 4f shell has several states in r²SCAN, and a calculation can end in one that is up to 0.1 eV per atom above the lowest.", "r²SCAN+rVV10 can choose the wrong magnetic order, or give one to a crystal that really has none."], "caution": "The crystal's structure or ground state is in some doubt; see the notes after the results.", "structure": {"cell": {"a": 4.427, "c": 16.613}, "sites": [["Cs", "2d", "1/3", "2/3", 0.2511], ["La", "1a", 0, 0, 0], ["Ce", "1b", 0, 0, 0.5], ["Se", "2d", "1/3", "2/3", 0.5953], ["Se", "2d", "1/3", "2/3", 0.9024]], "relaxed_in": "r²SCAN+rVV10", "starting_structure": "a calculated one from the Open Quantum Materials Database"}, "values": {"sites": {"Cs": {"Vzz_1e21_V_per_m2": -12.4, "asymmetry": 0.0, "isotope": "133Cs", "quadrupole_coupling_size_MHz": 1.02, "highest_NQR_line_MHz": 0.22}, "La": {"Vzz_1e21_V_per_m2": 4.1, "asymmetry": 0.0, "Vzz_axis": "along c", "isotope": "139La", "quadrupole_coupling_size_MHz": 20.4, "highest_NQR_line_MHz": 4.37}, "Ce": {"Vzz_1e21_V_per_m2": null}, "Se1": {"Vzz_1e21_V_per_m2": 0.2, "asymmetry": 0.09}, "Se2": {"Vzz_1e21_V_per_m2": 0.67, "asymmetry": 0.0}}}, "ground_state": {"method": "r²SCAN+rVV10", "program": "dft", "energy_above_hull_meV_per_atom": 0, "magnetic_order": "antiferromagnetic", "kind_of_order_is_decided_in_this_method": false}, "notes_on_the_results": {"notes": ["In 10²¹ V/m², Vzz comes out as +4.02 (asymmetry 0.02) at Ce. That isn't given as a value, since the f shell may be partly filled, and this calculation can't be relied on for which of its orbitals are filled.", "The remaining notes are on the crystal's structure and ground state.", "The magnetic order is undecided, since the lowest states are too close to rank with confidence.", "Beside the open 4f shell of trivalent Ce, the gap in r²SCAN+rVV10 usually opens at the 4f levels, and one of this size was typically a third of HSE06's in our tests."]}, "run_times": {"this_property": ["r²SCAN+rVV10 single point with electric field gradients (16 atoms, 150 k-points, spin-polarised): 2.2 min on 16 vCPUs (Intel Xeon)."]}}